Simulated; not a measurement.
{"fragment": "N", "formula": "N", "covered_by": "NH*, 4 in the cell, or 3.9 a nm²", "face": "Ir(111)", "about": "Part of a network of reactions for the thermal atomic layer deposition of Ir on itself. The slab was cut from the crystal at rev-vdW-DF2's lattice (a = 3.859 Å), and is 11.1 Å thick, with its lowest 67% of atoms held. In rev-vdW-DF2's tests of this slab with Cl, CO and an adatom, a finer k-mesh than the energies' moved an energy of adsorption by up to 0.02 eV (1.0%), a wider cell (where the site was the same) by 0.05 eV (2.3%), and more held layers by 0.06 eV (2.9%), where the percentages are of those energies' mean size.", "method": "Plane-wave PAW DFT in our DFT code. rev-vdW-DF2 made the structures and vibrations, from starts that learned potentials proposed, and r²SCAN+rVV10, optB88-vdW and RPBE are single points on those structures. optB88-vdW is close kin to rev-vdW-DF2, so their agreement shows little. RPBE has no dispersion, so it binds large fragments too weakly, to the slab and to each other. A star marks what is adsorbed. Energies are electronic, with no zero-point energy unless they say so. PET-MAD ran with D3 dispersion. The slab is Ir96, with its lowest 64 atoms held, in a cell of 1.03 nm² by 27.5 Å, with a dipole correction. Its k-mesh is 2×2 shifted for structures and 3×3 shifted for energies, which are extrapolated from a Gaussian smearing of 0.2 eV. Each energy had a search for lower electronic states. rev-vdW-DF2's also tested for a magnet, and the other methods have spin only where it found one. In a bond or a structure the slab's atoms are marked (s) and the layer's (l), and z is from the slab's highest atom under the layer alone. Atoms count as bonded within 1.22 times the sum of their covalent radii plus 0.1 Å, and hollows of different stacking aren't told apart. Wavenumbers are with the slab held still, so by the reduced mass the stretch of a bond to one of its atoms is too low, by up to about half where that atom is much the lighter. The layer is held still too, so the stretch of a heavy atom's bond to one of its light atoms can be several times too low. The layer's copies are spectators, and whatever the equation names is added to them. Every structure has that same count, which stay whole on the slab but are arranged anew, and its energy is taken against the layer alone, as its own search arranged it, which needn't be the lowest way. What is added can squeeze the spectators into the rest of a small cell, which can cost more than on a wide face at this coverage. Only a metal atom that is added, bare or in a complex, may bond to spectators, and not if one of its ligands is their like. Any other bond to one counts as another species, and so as another step. Whether such a layer would form, or last at a process's temperature, isn't tested here.", "the_layer_alone_in_rev-vdW-DF2": {"copies_by_their_bonds": {"N to 3 Ir": 4}}, "known_errors": ["Against 9 binding energies of H, O and small molecules on Ru, Rh and Ir, derived from measurements, the mean absolute error was 0.33 eV (29% of the mean size) in rev-vdW-DF2, 0.49 (43%) in r²SCAN+rVV10, 0.33 (29%) in optB88-vdW and 0.29 (25%) in RPBE. In rev-vdW-DF2, all of them were too strong. RPBE's error is mostly that of NH₃ and two alkanes, which it binds too weakly or not at all. In rev-vdW-DF2, 7 differences between them of over 0.2 eV (0.61 on average) were 25% off, and 100% had the right sign. So rev-vdW-DF2 missed our pass mark (0.2 eV and 25%, with differences under 50% off and 85% right in sign). Trends between faces are barely tested. No measured case had a halogen, a precursor or a large ligand, or was on Mo or a compound.", "That check is of clean faces. Among spectators only two values were checked, water's binding among O on Ru and CO's barrier to burning among O on Rh (with 0.44 of a layer, against the measured 0.5), and the mean absolute error was 0.18 eV (20% of the mean size) in rev-vdW-DF2, 0.33 (37%) in r²SCAN+rVV10, 0.18 (21%) in optB88-vdW and 0.27 (30%) in RPBE. These are too few for a pass.", "A lower arrangement may exist. A fragment that is no step's reactant has seldom had such a start.", "Of 161 random states and tops on covered faces, a search twice as long from another seed found one lower by over 0.1 eV for 29 (18%), by 1.12 eV at most, and only a higher one for 25. It found one for 1 of the 2 that had none.", "In 14 random cases with no spin in the narrower cells, VASP's r²SCAN+rVV10 gave the saddles' heights over their two ends within 0.008 eV of this program's on average (1.0% of their mean size), and 0.04 eV at worst."], "search": "The learned potential PET-MAD relaxed 56 starts, and then 32 changes to the lowest. Another learned potential relaxed the lowest again. DFT relaxed 5 of the proposed structures.", "reaction": "NH3(g) → N* + 1.5 H2(g)", "its_energy_eV": {"covered": {"rev-vdW-DF2": 0.76, "r²SCAN+rVV10": 0.82, "optB88-vdW": 0.78, "RPBE": 1.17, "range": "0.41 eV, 46% of their mean size (0.06 eV without RPBE)", "signs": "agree"}, "clean": {"rev-vdW-DF2": 0.49, "r²SCAN+rVV10": 0.52, "optB88-vdW": 0.51, "RPBE": 0.91}}, "rise_from_the_clean_face_eV": {"rev-vdW-DF2": 0.27, "r²SCAN+rVV10": 0.3, "optB88-vdW": 0.27, "RPBE": 0.26, "range": "0.04 eV, 15% of their mean size (0.03 eV without RPBE)", "signs": "agree"}, "in_rev-vdW-DF2": {"bonded": "N to 3 Ir", "bonded_on_the_clean_face": "N to 3 Ir", "bonds_to_the_slab_Å": {"N1–Ir(s)": [1.95, 1.96, 1.97]}, "bader_charge_e": -0.76, "work_function_eV": {"the_layer_alone": 4.23, "with_it": 4.27}, "wavenumbers_cm-1": "452 459 547", "to_the_nearest_spectators_Å": ["N1–N(l) 4.08", "N1–N(l) 4.09", "N1–N(l) 4.16"], "structure_Å": "N1 0.00 0.00 1.06; Ir(s) -1.38 -0.80 -0.05; Ir(s) 1.37 -0.84 -0.04; Ir(s) -0.01 1.64 -0.04; N(l) 4.00 0.77 1.25; N(l) -4.02 0.74 1.23; N(l) -1.37 -3.93 1.23"}, "run_times": ["a search for a fragment's layers with the learned potential PET-MAD (136 atoms): 1,955 s on 16 vCPUs (AMD EPYC).", "anneals by molecular dynamics, and relaxations with a learned potential, and not DFT (104 atoms): 105 s on one shared H100.", "relaxations with a learned potential, and not DFT, 2 runs (104 to 105 atoms): 1 s each on one shared H100.", "rev-vdW-DF2 relaxation of a slab in our DFT code, 10 runs (104 to 105 atoms): 64 to 283 s each on 16 vCPUs (AMD EPYC, Intel Xeon).", "rev-vdW-DF2 single point on a slab in our DFT code, with a search for lower electronic states, 5 runs (104 to 105 atoms): 63 to 1,843 s each on 16 vCPUs (AMD EPYC, Intel Xeon).", "a search for a fragment's poses with the learned potential PET-MAD (97 atoms): 43 s on 16 vCPUs (AMD EPYC).", "a search for a fragment's poses among spectators with the learned potential PET-MAD (105 atoms): 108 s on 16 vCPUs (AMD EPYC).", "r²SCAN+rVV10 single point on a slab in our DFT code, with a search for lower electronic states, 3 runs (104 to 105 atoms): 235 to 816 s each on 16 vCPUs (AMD EPYC, Intel Xeon).", "optB88-vdW single point on a slab in our DFT code, with a search for lower electronic states, 3 runs (104 to 105 atoms): 59 to 195 s each on 16 vCPUs (AMD EPYC, Intel Xeon).", "RPBE single point on a slab in our DFT code, with a search for lower electronic states, 3 runs (104 to 105 atoms): 54 to 86 s each on 16 vCPUs (AMD EPYC, Intel Xeon).", "rev-vdW-DF2 force constants of an adsorbate by finite differences in our DFT code (105 atoms): 547 s on 16 vCPUs (Intel Xeon)."]}